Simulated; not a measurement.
{"molecule": "NbFCl3", "what": "The cross section and rate for the ionisation of trichlorofluoroniobium by electrons, with its polarisability, in the gas", "formula": "Cl3FNb", "about": "Each species is calculated as one molecule in vacuum, in its lowest form found. Molecules are chosen to fill series, and some have never been made.", "series": ["The ions of MFCl3, in the gas", "The ions of NbFₙCl3, in the gas", "The ions of NbF₄₋ₙClₙ, in the gas", "The ions of NbFClₙ, in the gas"], "method": {"structure": "The lowest form found of the neutral, a doublet, from starts that the learned potential OrbMol-v2 proposed. It was relaxed in ωB97X-D3(BJ), in PySCF.", "cross_section": "The binary-encounter-Bethe (BEB) model of Kim and Rudd (Phys. Rev. A 50, 3954), a formula with no fitted constant, on the binding and kinetic energies of Hartree–Fock orbitals from PySCF 2.15.1. Those are in def2-TZVP. The level with the largest share (91%) of the orbital that ωB97X-D3(BJ)'s ion lacks is moved to ωB97M-V's vertical ionisation energy, as is any that lies above that, and the others keep Hartree–Fock's energies, which are often too deep. The rates depend strongly on those levels, so they're rougher than the peak. It's the total over all the ions that a collision gives, but leaves out excitation followed by autoionisation. Orbitals of like energies are listed together. Atoms beyond Ne have that basis uncontracted, and SBKJC core potentials, after Huo and Kim (Chem. Phys. Lett. 319, 576). Ionisation from those cores is left out.", "on_G₀W₀'s_levels": "The same sum, on ωB97X-D3(BJ)'s orbitals in that basis, with their binding energies from PySCF's G₀W₀ (density-fitted, by analytic continuation), and with no level moved. Each estimates a band of the photoelectron spectrum, without spin–orbit coupling, though beyond about 20 eV a real band often breaks up into satellites. Levels that DFT puts deeper than 40 eV only keep DFT's energies, and are marked so. A level's make-up is Löwdin's, in the free atoms' orbitals. Each spin has levels of its own, which only roughly stand for the ion's multiplets.", "dipole_and_polarisability": "ωB97M-V without its VV10 term, in PySCF, with all electrons in x2c-TZVPPall and diffuse functions. The polarisability is the electronic part alone, from the dipole in small static fields."}, "checks_against_measurements": ["On 1 measured peak cross section of a transition metal's compound, BEB on Hartree–Fock's levels is off by 0.30 Å² (2.0%), but that is too few to judge. BEB on G₀W₀'s levels is off by 9.7%.", "The rates, and the cross sections away from the peak, aren't checked.", "On 23 measured first photoelectron bands of transition metals' compounds (mostly closed shells), G₀W₀ is off by a mean of 0.25 eV (2.6%) and at most 0.7 eV, which passes the limit of 5% that was set beforehand. Their deeper levels aren't checked.", "On 16 measured polarisabilities (of hydrides, halides, three metallocenes and OsO4), ωB97M-V is off by a mean of 0.31 Å³ (3.6%), which passes the limit of 6% that was set beforehand, as do its trends. It had no case like this one, so this counts as unchecked."], "vertical_ionisation_energy_eV": {"ωB97M-V": 8.35, "PBE0-D3(BJ)": 8.21, "r²SCAN-D4": 7.91, "B2GP-PLYP-D3(BJ)": 8.01, "CCSD(T)": 8.11}, "Hartree–Fock_orbitals_[binding_eV,kinetic_eV,electrons]": [[10.7, 47.2, 1, "moved to the ionisation energy"], [12.9, 24.0, 2], [13.3, 23.9, 4], [13.9, 22.7, 3], [14.3, 23.5, 2], [14.8, 27.8, 5], [15.0, 25.7, 1], [15.6, 31.3, 1], [18.5, 78.2, 3], [19.1, 80.3, 3], [29.9, 16.1, 6], [42.4, 103.8, 2], [48.5, 45.8, 2], [50.4, 47.0, 3], [51.3, 46.7, 1], [79.2, 31.1, 2], [716.1, 1013.4, 2]], "BEB_cross_section_Å²": {"10 eV": 0.131, "12 eV": 0.287, "15 eV": 1.1, "20 eV": 4.21, "30 eV": 8.58, "50 eV": 12.3, "70 eV": 13.2, "100 eV": 13.0, "200 eV": 10.5, "500 eV": 6.28, "1000 eV": 3.83}, "its_peak": {"eV": 78, "Å²": 13.3}, "BEB_rate_coefficient_for_Maxwellian_electrons_m³_per_s": {"kT = 2 eV": {"value": 2.3e-16, "with_the_methods'_highest_and_lowest_ionisation_energies": [2.3e-16, 2.8e-16]}, "kT = 3 eV": {"value": 2e-15, "with_the_methods'_highest_and_lowest_ionisation_energies": [2e-15, 2.2e-15]}, "kT = 5 eV": {"value": 1.5e-14, "with_the_methods'_highest_and_lowest_ionisation_energies": [1.5e-14, 1.5e-14]}, "kT = 10 eV": {"value": 8.4e-14, "with_the_methods'_highest_and_lowest_ionisation_energies": [8.4e-14, 8.5e-14]}}, "on_G₀W₀'s_levels": {"G₀W₀_levels_[binding_eV,kinetic_eV,electrons,make-up]": [[8.3, 50.0, 1, "58% Nb 4d, 34% Cl 3p"], [12.0, 24.4, 2, "100% Cl 3p"], [12.4, 25.0, 4, "96% Cl 3p"], [12.9, 24.1, 3, "90% Cl 3p"], [13.2, 26.6, 2, "84% Cl 3p"], [13.3, 30.0, 1, "75% Cl 3p"], [13.7, 26.9, 3, "78% Cl 3p"], [13.7, 31.8, 1, "74% Cl 3p"], [13.9, 27.5, 2, "76% Cl 3p"], [16.1, 75.9, 4, "84% F 2p"], [16.6, 81.6, 2, "82% F 2p"], [25.0, 16.2, 6, "90% Cl 3s"], [36.2, 107.5, 2, "87% F 2s"], [43.6, 45.3, 2, "98% Nb 4p", "DFT's"], [44.7, 45.8, 4, "95% Nb 4p", "DFT's"], [69.5, 31.2, 2, "98% Nb 4s", "DFT's"], [674.6, 1012.9, 2, "100% F 1s", "DFT's"]], "BEB_cross_section_Å²": {"10 eV": 0.13, "12 eV": 0.282, "15 eV": 1.92, "20 eV": 5.63, "30 eV": 10.6, "50 eV": 14.6, "70 eV": 15.4, "100 eV": 15.1, "200 eV": 12.0, "500 eV": 7.09, "1000 eV": 4.31}, "its_peak": {"eV": 75, "Å²": 15.5}, "BEB_rate_coefficient_for_Maxwellian_electrons_m³_per_s": {"kT = 2 eV": 3.1e-16, "kT = 3 eV": 2.7e-15, "kT = 5 eV": 1.9e-14, "kT = 10 eV": 1e-13}, "agreement": "Its first level, at 8.31 eV, is within 1% of ωB97M-V's vertical ionisation energy. Its peak is 16% above that on Hartree–Fock's levels, and its rate at kT = 3 eV is 37% above theirs."}, "in_ωB97M-V": {"dipole_moment_D": 0.66, "mean_polarisability_Å³": 12.5}, "atoms_in_ωB97X-D3(BJ)_Å": "Nb 0.000 0.000 0.000; F 0.604 -1.607 -0.682; Cl -2.174 0.424 0.491; Cl 0.582 1.560 -1.542; Cl 1.127 0.287 1.950", "run_times": ["ωB97X-D3(BJ) relaxations of a neutral species, with its vibrations, and its single points in four functionals and with spin–orbit coupling, and its ions at that structure, its Hartree–Fock orbitals and its dipole in small fields, in PySCF (5 atoms): 1,261 s on 4 vCPUs (AMD EPYC).", "ωB97X-D3(BJ) single points of a neutral and its cation, with the neutral's Hartree–Fock orbitals and G0W0 levels, in PySCF (5 atoms): 117 s on 4 vCPUs (AMD EPYC)."]}